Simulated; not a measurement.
{"formula": "Ni3TiSb2(PO4)6", "space_group": "R3", "property": "relaxed structure and formation energy", "method": {"name": "r²SCAN+U (U = 2.4 eV on Ni and 1.4 eV on Ti)", "program": "dft", "known_error": "On oxides and halides with a U in our tests, it missed measured formation enthalpies by 0.03 eV per atom and volumes by 1% on average. Its competing phases and elements may have used any of our builds. Put on one zero, their energies agreed within 0.13 meV per atom in nine of ten, but about one magnetic run in fifty ended in another state."}, "notes": ["A learned potential took the relaxation's first steps, and DFT finished it. No distortion of lower symmetry was looked for, except any that an order of spins or orbitals brings, so the crystal may be unstable against one.", "The values with spin–orbit coupling rest on a further run, with no atom moved and the spins started along c. All the others leave it out.", "The hull is built from a list of measured and predicted phases of these elements, in the same method. Most of those were relaxed by a learned potential and then loosely by DFT, which in a few left the potential's cell as it was.", "The energies of the metals with a U, and of O₂, F₂ and Cl₂, each have a shift that is fitted to measured formation enthalpies.", "A label such as Ni1 counts that element's sites, in the structure's order.", "The formation energy is relative to Ni's fitted energy, Ti's fitted energy, rhombohedral Sb, black P (measured enthalpies usually start from red P or else from white P, which lies higher) and O₂'s fitted energy.", "In our tests on oxides of divalent Mn or Ni, the gap in r²SCAN with a U was mostly too narrow, by up to 1.8 eV.", "r²SCAN+U can choose the wrong magnetic order, or give one to a crystal that really has none."], "values": {"formation_energy_eV_per_atom": -2.124, "energy_above_hull_meV_per_atom": 120, "band_gap_eV": 1.59, "gap_is_direct": false, "least_direct_gap_eV": 1.7, "density_g_per_cm3": 3.83, "volume_Å3_per_atom": 12.5, "magnetic_order": "ferrimagnetic", "kind_of_order_is_decided_in_this_method": true, "net_moment_μB_per_formula_unit": 2.0, "formation_energy_with_spin_orbit_eV_per_atom": -2.121, "band_gap_with_spin_orbit_eV": 1.6, "dimensions_of_bonding": 3, "is_polar": true, "nearest_neighbours_Å": {"P–O": 1.48, "Ni–O": 1.9, "Ti–O": 1.9, "Sb–O": 2.04}, "neighbours": {"Ni1": "6 O (3 at 1.90 and 3 at 2.14 Å) [NiO₆ octahedron, uneven bonds, angles 78 to 107°]", "Ni2": "6 O (3 at 1.98 and 3 at 2.32 Å) [NiO₆ octahedron, uneven bonds, angles 66 to 103°]", "Ni3": "6 O (3 at 2.00 and 3 at 2.16 Å) [NiO₆ octahedron, angles 70 to 101°]", "Ti": "6 O (3 at 1.90 and 3 at 1.96 Å) [TiO₆ octahedron, angles 85 to 96°]", "Sb1": "6 O (3 at 2.04 and 3 at 2.05 Å) [SbO₆ octahedron, angles 75 to 105°]", "Sb2": "6 O (3 at 2.10 and 3 at 2.58 Å) [SbO₃ trigonal pyramid]", "P1 and P2": "4 O at 1.48 to 1.62 Å", "O1, O2 and O6": "1 P at 1.48 to 1.50 Å and 1 Ni at 1.90 to 2.00 Å (P–O–Ni 144 to 147°)", "O3": "1 P at 1.56 Å, 1 Ti at 1.96 Å (P–O–Ti 136°) and 1 Sb at 2.58 Å", "O4": "1 P at 1.52 Å and 1 Ti at 1.90 Å (P–O–Ti 156°)", "O5, O7 and O8": "1 P at 1.56 to 1.62 Å, 1 Sb at 2.04 to 2.10 Å and 1 Ni at 2.14 to 2.32 Å"}, "shortest_distances_of_other_pairs_Å": {"Ni–Sb": 2.87, "Ti–Sb": 3.3}, "lowest_mixture_of_other_formulas": [{"formula": "Ni2P2O7", "space_group": "P2_1/c", "share_of_atoms": 0.407, "formation_energy_eV_per_atom": -2.1, "structure_is_from": "the Materials Project"}, {"formula": "TiP2O7", "space_group": "P2_1/c", "share_of_atoms": 0.185, "formation_energy_eV_per_atom": -2.761, "structure_is_by_analogy": true}, {"formula": "SbPO4", "space_group": "P2_1/m", "share_of_atoms": 0.167, "formation_energy_eV_per_atom": -2.124, "structure_is_from": "the Materials Project"}, {"formula": "TiSb(PO4)3", "space_group": "R3c", "share_of_atoms": 0.157, "formation_energy_eV_per_atom": -2.468, "structure_is_from": "the Materials Project"}, {"formula": "NiSb2O6", "space_group": "P4_2/mnm", "share_of_atoms": 0.083, "formation_energy_eV_per_atom": -1.619, "structure_is_from": "the Materials Project"}], "energy_above_that_mixture_meV_per_atom": 120}, "structure": {"cell": {"a": 8.617, "c": 20.993}, "sites": [["Ni", "3a", 0, 0, 0], ["Ni", "3a", 0, 0, 0.1968], ["Ni", "3a", 0, 0, 0.4968], ["Ti", "3a", 0, 0, 0.7061], ["Sb", "3a", 0, 0, 0.3509], ["Sb", "3a", 0, 0, 0.8633], ["P", "9b", 0.0012, 0.7056, 0.0941], ["P", "9b", 0.044, 0.372, 0.2682], ["O", "9b", -0.0015, 0.7914, 0.1561], ["O", "9b", -0.0047, 0.7931, 0.0341], ["O", "9b", -0.0113, 0.8164, 0.7644], ["O", "9b", 0.0147, 0.1953, 0.6592], ["O", "9b", 0.0313, 0.1835, 0.2823], ["O", "9b", 0.1357, 0.4525, 0.2069], ["O", "9b", 0.1504, 0.4874, 0.597], ["O", "9b", 0.1808, 0.6919, 0.0864]], "relaxed_in": "r²SCAN+U (U = 2.4 eV on Ni and 1.4 eV on Ti)", "before_relaxation": {"source": "a calculated one from the Materials Project", "space_group": "R3", "cell": {"a": 8.721, "c": 21.186}, "sites": [["Ni", "3a", 0, 0, 0], ["Ni", "3a", 0, 0, 0.1962], ["Ni", "3a", 0, 0, 0.4964], ["Ti", "3a", 0, 0, 0.7045], ["Sb", "3a", 0, 0, 0.3502], ["Sb", "3a", 0, 0, 0.8607], ["P", "9b", 0.0001, 0.7059, 0.0946], ["P", "9b", 0.0428, 0.3735, 0.2665], ["O", "9b", 0.0017, 0.7931, 0.1565], ["O", "9b", 0.0017, 0.7974, 0.0346], ["O", "9b", 0.0023, 0.8254, 0.7645], ["O", "9b", 0.0126, 0.193, 0.6576], ["O", "9b", 0.0245, 0.1825, 0.2793], ["O", "9b", 0.1339, 0.4525, 0.2051], ["O", "9b", 0.1564, 0.4851, 0.5964], ["O", "9b", 0.1701, 0.6764, 0.0878]]}}, "notes_on_the_results": {"notes": ["Through its 6 O, each Ni shares a face with 1 Sb, and corners with 6 P. Through its 6 O, Ti shares a face with 1 Sb, and corners with 6 P. Through its 6 O, Sb1 shares faces with 2 Ni, and corners with 6 P. Through its 6 O, Sb2 shares faces with 1 Ni and 1 Ti, and corners with 6 P. Through its 4 O, each P shares corners with 3 Ni, 1 Ti and 2 Sb.", "No other structure of this formula was found to lie lower.", "Occupations of the d shells' natural orbitals, out of 1 for each spin, with U = 2.4 eV on Ni and 1.4 eV on Ti: Ni1, majority 1.00 × 2, 0.99 × 3 and minority 1.00 × 2, 0.99, 0.13 × 2; Ni2, majority 1.00 × 3, 0.99 × 2 and minority 1.00 × 3, 0.10 × 2; Ni3, majority 1.00 × 3, 0.99 × 2 and minority 1.00 × 2, 0.99, 0.11 × 2; Ti, 0.27 × 2, 0.17 × 2, 0.16 in both spins.", "The band gap is indirect, from a point near k = (0.32, 0.42, 0.22) to Γ. Both edges of the gap belong to the majority spin. The least direct gap within one spin lies at Γ. Here k is in the reciprocal axes of the conventional cell."]}, "run_times": {"relaxation_and_ground_state": ["The learned potential PET-OMat, first guess at the structure, which DFT may not use (36 atoms): 15 s on 4 vCPUs (AMD EPYC).", "r²SCAN+U single point, 18 runs (spin-polarised): from 13 s (36 atoms, 32 k-points, light settings) to 2.4 min (72 atoms, 54 k-points) on 16 vCPUs, summing to 11 min.", "r²SCAN+U single point, 5 runs (36 atoms, 16 k-points, light settings): from 18 s to 34 s (spin-polarised) on 4 vCPUs (Intel Xeon), summing to 2.5 min.", "r²SCAN+U relaxation (36 atoms, 50 k-points, spin-polarised, 9 steps): 43 s on 16 vCPUs (AMD EPYC).", "r²SCAN+U single point with band energies, 3 runs (36 atoms, spin-polarised): from 17 s (16 k-points, bands at 12 k-points) to 2.1 min (108 k-points, bands at 44 k-points) on 16 vCPUs, summing to 3.5 min.", "r²SCAN+U+SOC single point with band energies (36 atoms, 16 k-points, bands at 12 k-points): 42 s on 16 vCPUs (Intel Xeon).", "Together these used 4.4 vCPU-hours."]}}